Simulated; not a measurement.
{"formula": "Li3RaSb2", "space_group": "C2/m", "property": "relaxed structure and formation energy", "method": {"name": "r²SCAN+rVV10", "program": "dft", "known_error": "On compounds with a large volume per atom in our tests, it missed measured formation enthalpies by 0.06 eV per atom and volumes by 1.7% on average."}, "notes": ["A learned potential took the relaxation's first steps, and DFT finished it. No distortion of lower symmetry was looked for, except any that an order of spins or orbitals brings, so the crystal may be unstable against one.", "The values with spin–orbit coupling rest on a further run, with no atom moved. All the others leave it out.", "The hull is built from a list of measured and predicted phases of these elements, in the same method. Most of those were relaxed by a learned potential and then loosely by DFT, which in a few left the potential's cell as it was.", "A label such as Li1 counts that element's sites, in the structure's order.", "The formation energy is relative to bcc Li, bcc Ra and rhombohedral Sb.", "Our list of phases has no other structure of this formula, so none was compared.", "Nearly all the compounds of Ra from which the hull is built are copies of like elements' compounds, so a missing competing phase is likelier than usual.", "Radium has no stable isotope, so this crystal is radioactive."], "caution": "Some of these results are doubtful; see the notes after them.", "structure": {"cell": {"a": 17.16, "b": 4.826, "c": 8.455, "beta": 114.11}, "sites": [["Li", "4i", 0.0242, 0, 0.3513], ["Li", "4i", 0.3143, 0, 0.5448], ["Li", "4i", 0.3968, 0, 0.3148], ["Ra", "4i", 0.1519, 0, 0.0838], ["Sb", "4i", 0.1764, 0, 0.6586], ["Sb", "4i", 0.4798, 0, 0.8181]], "relaxed_in": "r²SCAN+rVV10", "before_relaxation": {"source": "a guess, made by putting other elements into another crystal's structure, with its cell estimated from like compounds, by learned potentials and a fit to DFT's volumes", "space_group": "C2/m", "cell": {"a": 17.247, "b": 4.854, "c": 8.556, "beta": 113.16}, "sites": [["Li", "4i", 0.0209, 0, 0.3492], ["Li", "4i", 0.3151, 0, 0.5466], ["Li", "4i", 0.3998, 0, 0.3219], ["Ra", "4i", 0.1529, 0, 0.0819], ["Sb", "4i", 0.1722, 0, 0.6473], ["Sb", "4i", 0.4782, 0, 0.817]]}}, "values": {"formation_energy_eV_per_atom": -0.872, "energy_above_hull_meV_per_atom": 17, "cohesive_energy_eV_per_atom": 2.89, "band_gap_eV": 0.27, "gap_is_direct": false, "least_direct_gap_eV": 0.74, "density_g_per_cm3": 5.1, "volume_Å3_per_atom": 26.63, "magnetic_order": "none", "formation_energy_with_spin_orbit_eV_per_atom": -0.874, "band_gap_with_spin_orbit_eV": 0.19, "least_direct_gap_with_spin_orbit_eV": 0.68, "dimensions_of_bonding": 3, "is_polar": false, "nearest_neighbours_Å": {"Li–Sb": 2.77, "Li–Li": 2.84, "Ra–Sb": 3.63}, "neighbours": {"Li1": "4 Sb (2 at 2.79, 1 at 2.83 and 1 at 3.41 Å), 7 Li at 2.95 to 3.54 Å and 2 Ra at 3.68 and 3.74 Å", "Li2": "5 Li (1 at 2.84, 2 at 3.15 and 2 at 3.51 Å), 4 Sb (1 at 2.84, 1 at 2.90 and 2 at 3.01 Å) and 3 Ra (1 at 3.75 and 2 at 3.81 Å) [distorted cuboctahedron]", "Li3": "3 Sb at 2.77 Å, 5 Li (1 at 2.84, 2 at 3.18 and 2 at 3.54 Å) and 3 Ra (1 at 3.84 and 2 at 3.95 Å) [1 more Li at 3.64 Å]", "Ra": "7 Sb at 3.63 to 3.79 Å and 8 Li at 3.68 to 3.95 Å", "Sb1": "7 Li (6 at 2.77 to 3.01 and 1 at 3.41 Å) and 3 Ra (2 at 3.74 and 1 at 3.79 Å)", "Sb2": "4 Li (1 at 2.77, 2 at 2.79 and 1 at 2.84 Å), 1 Sb at 2.86 Å and 4 Ra (2 at 3.63 and 2 at 3.76 Å)"}, "lowest_mixture_of_other_formulas": [{"formula": "Li4RaSb2", "space_group": "R-3m", "share_of_atoms": 0.583, "formation_energy_eV_per_atom": -0.879, "structure_is_by_analogy": true}, {"formula": "Li2RaSb2", "space_group": "I4/mmm", "share_of_atoms": 0.417, "formation_energy_eV_per_atom": -0.904, "structure_is_by_analogy": true}], "energy_above_that_mixture_meV_per_atom": 17}, "notes_on_the_results": {"notes": ["With a gap as narrow as this crystal's, r²SCAN+rVV10 can put the wrong valley lowest, as it does in Ge.", "The relaxed crystal is itself among the listed phases, one built by analogy with a form of Li₃BaSb₂.", "No moments survive from a start with parallel spins.", "The band gap is indirect, from a point near k = (0.53, 0, −0.44) to the zone-boundary point k = (0.5, 0.5, −0.5). The least direct gap lies at a point near k = (0.43, 0, −0.49). Here k is in the reciprocal axes of the conventional cell.", "In r²SCAN+rVV10, a gap as narrow as this crystal's is often half the real one, or less."]}, "run_times": {"relaxation_and_ground_state": ["The learned potential PET-MAD, first guess at the structure, which DFT may not use (12 atoms): 9 s on 4 vCPUs (AMD EPYC).", "r²SCAN+rVV10 single point, 4 runs (12 atoms): from 25 s (45 k-points, light settings) to 2.0 min (36 k-points, spin-polarised) on 4 vCPUs (Intel Xeon), summing to 4.2 min.", "r²SCAN+rVV10 single point (12 atoms, 135 k-points): 17 s on 16 vCPUs (Intel Xeon).", "r²SCAN+rVV10 relaxation (12 atoms, 60 k-points, 9 steps): 1.7 min on 16 vCPUs (Intel Xeon).", "r²SCAN+rVV10 single point with band energies, 2 runs (12 atoms, 80 k-points): 22 s (bands at 114 k-points) and 28 s (bands at 43 k-points) on 16 vCPUs (Intel Xeon).", "r²SCAN+rVV10+SOC single point with band energies (12 atoms, 45 k-points, bands at 13 k-points): 74 s on 16 vCPUs (Intel Xeon).", "Together these used 82 vCPU-minutes."]}}